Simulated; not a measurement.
{"formula": "Sr3Ta2VO9", "space_group": "P-3m1", "property": "dielectric response", "method": {"name": "r²SCAN+U (U = 1 eV on V) finite displacements for the vibrations and the Born charges, by forces and Berry phases, and HSE06 perturbation theory for the electronic permittivity, at 0 K, in its magnetic order and averaged over that order's domains", "program": "dft", "known_error": "In our tests of this method on magnetic insulators in which HSE06 gave a value, most of them with a U, the electronic permittivity was typically 5% from the measured one (12 crystals, whose mean errors reached 10%), and the static one typically 7% (15, many measured at room temperature, whose mean errors reached 21%)."}, "notes": ["Perturbation theory here doesn't take r²SCAN with spin, so the electronic permittivity is HSE06's, on the same structure.", "The indices and the reflectance, at normal incidence, hold well below the gap and above the vibrations, and the polarisability is by Clausius and Mossotti's relation. A single permittivity is a mean over directions, and the single index and the reflectance follow from the mean electronic permittivity. The principal indices are listed lowest first, and the birefringence is their spread.", "Tensors have x along a and y in the plane of a and b, and a Born tensor is that of the atom at its site's listed position, with a row for each direction of the field. An element's sites are numbered in the structure's order.", "The listed frequencies are harmonic, at Γ and transverse, with each degenerate set given once. Stability away from Γ wasn't calculated.", "The values leave out spin–orbit coupling.", "The remaining notes are on the crystal's structure and ground state.", "In our tests on oxides, the gap in r²SCAN with a U missed measured ones by 0.5 eV on average, and was about as often too wide as too narrow.", "r²SCAN+U can choose the wrong magnetic order, or give one to a crystal that really has none."], "caution": "Some of these results are doubtful; see the notes after them.", "values": {"static_permittivity": 32.0, "electronic_permittivity": 5.44, "ionic_permittivity": 26.5, "refractive_index": 2.33, "principal_refractive_indices": [2.327, 2.327, 2.342], "birefringence": 0.015, "reflectance_below_the_gap": 0.16, "electronic_polarisability_Å3_per_formula_unit": 27.6, "static_permittivity_tensor": [[33.3, 0, 0], [0, 33.3, 0], [0, 0, 29.3]], "electronic_permittivity_tensor": [[5.42, 0, 0], [0, 5.42, 0], [0, 0, 5.49]], "born_charges_e": [{"site": "Sr1", "mean": 2.65, "tensor": [[2.68, 0, 0], [0, 2.68, 0], [0, 0, 2.59]]}, {"site": "Sr2", "mean": 2.58, "tensor": [[2.59, 0, 0], [0, 2.59, 0], [0, 0, 2.58]]}, {"site": "Ta", "mean": 7.13, "tensor": [[7.18, 0, 0], [0, 7.18, 0], [0, 0, 7.02]]}, {"site": "V", "mean": 0.85, "tensor": [[1.01, 0, 0], [0, 1.01, 0], [0, 0, 0.54]]}, {"site": "O1", "mean": -3.05, "tensor": [[-1.8, 0, 0], [0, -3.97, -1.55], [0, -2.12, -3.37]]}, {"site": "O2", "mean": -2.3, "tensor": [[-2.84, 0.72, -0.88], [0.72, -2.01, 0.51], [-0.62, 0.36, -2.04]]}], "infrared_active_frequencies_cm-1": [51, 92, 96, 102, 110, 242, 262, 279, 330, 331, 410, 432, 594, 631, 694, 847], "permittivity_that_each_adds": [1.08, 0.17, 6.39, 5.32, 4.36, 1.87, 3.25, 1.21, 0.57, 0.64, 0.0, 0.0, 0.76, 0.58, 0.32, 0.02], "other_optical_frequencies_cm-1": [61, 78, 92, 101, 102, 219, 244, 246, 376, 417, 685, 775], "highest_polar_longitudinal_frequency_cm-1": 856}, "structure": {"cell": {"a": 5.664, "c": 6.97}, "sites": [["Sr", "1a", 0, 0, 0], ["Sr", "2d", "1/3", "2/3", 0.3393], ["Ta", "2d", "1/3", "2/3", 0.8236], ["V", "1b", 0, 0, 0.5], ["O", "3e", 0.5, 0, 0], ["O", "6i", 0.1694, 0.8306, 0.6724]], "relaxed_in": "r²SCAN+U (U = 1 eV on V)", "starting_structure": "a calculated one from the Alexandria database"}, "ground_state": {"method": "r²SCAN+U", "program": "dft", "energy_above_hull_meV_per_atom": 0, "magnetic_order": "antiferromagnetic"}, "notes_on_the_results": {"notes": ["Of the 26.5 that the ions add to the mean permittivity, 6.39 comes from the vibration at 96 cm⁻¹ (kinetic energy 76% Sr, 13% Ta and 10% O), 5.32 from that at 102 cm⁻¹ (73% Sr and 17% O) and 4.36 from that at 110 cm⁻¹ (88% Sr). The lowest vibration that adds 0.1 or more is at 51 cm⁻¹ (97% O), and adds 1.08. The polar vibrations' mean frequency, weighted by what each adds and taken over inverse squares, is 112 cm⁻¹.", "The lowest optical vibration's kinetic energy is 97% O, and the highest one's 99% O.", "Where the gap without exact exchange is narrow or closed, as it is here, HSE06's electronic permittivity can be far off.", "The structure's symmetry forbids piezoelectricity.", "For comparison, the crystal was relaxed again and calculated wholly in PBEsol, with a U of 2.4 eV on V. Its volume there is 1.4% smaller. Its gap on the k-mesh is then 0.76 eV. That gives a mean electronic permittivity of 7.54 and a static one of 40.1, with the lowest vibration at 36 cm⁻¹. That relaxation, and any run in PBEsol with phonons or Berry phases, count in this record's times, but not in its values.", "The remaining notes are on the crystal's structure and ground state.", "The lowest calculated mixture of competing phases rests on the fitted energy of V, with which that metal's compounds are usually off by 0.1 eV for each of its atoms, and seldom by over 0.3. Alloys and other metal-rich compounds of V are left out in r²SCAN+U, and one of them might lower the mixture.", "A non-collinear magnetic order, of which none was calculated, is likely to be lower."]}, "run_times": {"this_property": ["r²SCAN+U finite-difference Γ-point phonons with their ground state (30 atoms, 72 k-points, spin-polarised): 15 min on 16 vCPUs (Intel Xeon).", "r²SCAN+U single point with Berry-phase polarisation, 28 runs (30 atoms, 168 k-points, spin-polarised): 29 s to 3.4 min each on 16 vCPUs, summing to 49 min.", "HSE06 single point (30 atoms, 24 k-points, spin-polarised): 50 s on 16 vCPUs (AMD EPYC).", "HSE06 DFPT permittivity and Born charges with their ground state (30 atoms, 24 k-points, further k-points of its own for the field's response, spin-polarised): 11 min on 32 vCPUs (Intel Xeon).", "PBEsol+U single point (30 atoms, 24 k-points, spin-polarised): 25 s on 4 vCPUs (AMD EPYC).", "PBEsol+U single point, 2 runs (30 atoms, spin-polarised): 21 s (96 k-points) and 26 s (128 k-points) on 16 vCPUs (AMD EPYC).", "PBEsol+U relaxation (30 atoms, 48 k-points, spin-polarised, 6 steps): 23 s on 16 vCPUs (AMD EPYC).", "PBEsol+U single point with band energies, 2 runs (30 atoms, 96 k-points, spin-polarised): 35 s (bands at 46 k-points) and 58 s (bands at 117 k-points) on 16 vCPUs (AMD EPYC).", "PBEsol+U DFPT Γ-point phonons, permittivity and Born charges with their ground state (30 atoms, 72 k-points, further k-points of its own for the field's response, spin-polarised): 3.9 min on 16 vCPUs (AMD EPYC).", "PBEsol+U DFPT Γ-point phonons with their ground state (30 atoms, 240 k-points, spin-polarised): 22 min on 16 vCPUs (Intel Xeon).", "Together these used 30 vCPU-hours."]}}